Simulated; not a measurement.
{"formula": "AlV2O4", "space_group": "I4_1/amd", "property": "orbital make-up of the electronic states", "method": {"name": "r²SCAN+U (U = 1 eV on V), with Löwdin's projections of the states", "program": "our DFT code", "known_error": "In our tests on eleven compounds of Cr to Ni, VASP's U, which acts on other orbitals than our DFT code's, gave the d states 1 to 9 points more of the valence edge, in one made the lowest empty state another band's, and moved the d states' centre up by up to 0.4 eV and the anion's p down by up to 0.6 in the five where those were compared, while another choice of orbitals often changes a share by 10 to 60% of itself."}, "notes": ["Our DFT code projects the states on free atoms' orbitals, made orthogonal by Löwdin's method, and our own script averages over energy, so counts and shares are approximate.", "A shell's centre is the mean energy of the middle 80% of its filled states, over all its element's atoms, and its marks are the means around their 10% and 90% points. Its count includes its share of the bonds, so a formally empty shell has one too.", "What a shell has below the lowest energy that is counted, as in the 2s bands of N, O and F, is left out, so its count can be short.", "Energies are from the Fermi level, and states are counted down to −12 eV. A shell may have gaps between its marks, so its centre is a mean and needn't be a level. Weight in a distant band can pull a mark far out, and the centre too.", "The U lowers the filled states of the shell that it acts on and raises the empty ones, so these figures depend on its size.", "Densities of states are of both spins, and are converged to about 5%, except beside narrow peaks and in dips. Those at the Fermi level are averaged over about 0.1 eV, so beside a steep edge they take in its tail.", "The rest of the states lies in shells that aren't named, such as most elements' outer s, or in no orbital, as between the atoms. Most metals' empty p shells aren't projected on, so their neighbours' counts and shares take in part of that weight.", "The remaining notes are on the crystal's structure and ground state.", "r²SCAN+U can choose the wrong magnetic order, or give one to a crystal that really has none."], "caution": "The crystal's structure or ground state is in some doubt; see the notes after the results.", "values": {"filled_shells": {"Al 3p": {"electrons_per_atom": 0.7, "centre_eV": -6.75, "lower_mark_eV": -7.8, "upper_mark_eV": -4.4}, "V 3d": {"electrons_per_atom": 3.3, "centre_eV": -2.41, "lower_mark_eV": -6.7, "upper_mark_eV": -0.6}, "O 2p": {"electrons_per_atom": 5.1, "centre_eV": -5.61, "lower_mark_eV": -7.6, "upper_mark_eV": -3.9}}, "states_at_the_fermi_level_per_eV_per_atom": 0.12, "mean_states_per_eV_per_atom_in_ranges_from_the_fermi_level": {"−1.5 to 0 eV": 0.46, "−0.3 to 0 eV": 0.12, "0 to 0.3 eV": 0.12, "0 to 1.5 eV": 0.095}, "shares_at_the_fermi_level_percent": {"V 3d": 85, "O 2p": 13, "Al 3p": 1, "the rest": 1}, "states_at_the_fermi_level_per_eV_per_atom_of_its_element": {"Al 3p": 0.007, "V 3d": 0.35, "O 2p": 0.026}}, "structure": {"origin_choice": 2, "cell": {"a": 5.807, "c": 8.38}, "sites": [["Al", "4a", 0, 0.75, 0.125], ["V", "8d", 0, 0, 0.5], ["O", "16h", 0, -0.0014, 0.2494]], "relaxed_in": "r²SCAN+U (U = 1 eV on V)", "starting_structure": "a calculated one from the Materials Project"}, "ground_state": {"method": "r²SCAN+U", "program": "our DFT code", "energy_above_hull_meV_per_atom": 0, "magnetic_order": "antiferromagnetic"}, "notes_on_the_results": {"notes": ["Within 1.5 eV of the Fermi level the density of states, per eV and atom and averaged over about 0.1 eV, is highest (0.88) at −0.95 eV. It stays above half of that from −1.33 to −0.53 eV. Within 1.5 eV of the Fermi level it is lowest (0.000) at +1.35 eV.", "The remaining notes are on the crystal's structure and ground state.", "The electrons with a U may settle in several states, and this is the lowest that a search found in this cell.", "The crystal comes out as a metal with its U, which suits insulators: a U favours moments, and an order of charges or orbitals that would open a gap can be missed."]}, "run_times": {"this_property": ["Our DFT code, r²SCAN+U single point with density of states (14 atoms, 7×7×7 k-mesh, 16×16×16 k-mesh for the density of states, spin-polarised): 1.7 min on 16 vCPUs (Intel Xeon)."]}}